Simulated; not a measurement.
{"formula": "SrYbI2F2", "space_group": "P4mm", "property": "effective masses", "method": {"name": "r²SCAN+rVV10 without spin–orbit coupling or phonons, as the bare bands' conductivity masses, averaged over each edge's carriers at 300 K", "program": "The DFT code and BoltzTraP2 26.3.1"}, "notes": ["A carrier's mass is the harmonic mean over directions.", "The distance to the next band is the least at one k-point, among the states within 0.1 eV of the edge.", "Spin–orbit coupling on its heavy atoms can change the masses markedly.", "Values are capped at 50 mₑ. A heavier mass is only rough, and the interpolation's noise can make it far too light.", "The remaining notes are on the crystal's structure and ground state.", "r²SCAN binds trivalent Yb too weakly, by about 0.6 eV for each Yb atom beyond its usual error, and divalent YbCl₂ by 0.4, in our tests against measurement.", "r²SCAN puts ytterbium's filled 4f states too high, so the real gap may be much wider than r²SCAN's.", "The ground state's two gaps alone don't show whether spin–orbit coupling has inverted the bands.", "With spin–orbit coupling a gap in r²SCAN+rVV10 is usually too narrow, unless the bands are inverted, so it needn't be nearer the real one than the gap without."], "caution": "Some of these results are doubtful; see the notes after them.", "structure": {"cell": {"a": 4.103, "c": 8.963}, "sites": [["Sr", "1a", 0, 0, 0], ["Yb", "1b", 0.5, 0.5, 0.2962], ["I", "1a", 0, 0, 0.4687], ["I", "1b", 0.5, 0.5, 0.8138], ["F", "2c", 0.5, 0, 0.1543]], "relaxed_in": "r²SCAN+rVV10", "starting_structure": "a calculated one from the Open Quantum Materials Database"}, "values": {"electron_mass_mₑ": 0.39, "electron_masses_by_direction_mₑ": {"in the ab plane": 0.37, "along c": 0.43}, "electron_density_of_states_mass_mₑ": 0.38, "effective_density_of_conduction_states_at_300_K_per_cm3": 5.9e+18, "conduction_bottom_at": "Γ", "distance_to_the_next_conduction_band_eV": 0.27, "hole_mass_mₑ": "over 50", "hole_masses_by_direction_mₑ": {"in the ab plane": "over 50", "along c": "over 50"}, "hole_density_of_states_mass_mₑ": "over 50", "valence_top_at": "A", "distance_to_the_next_valence_band_eV": 0.0}, "ground_state": {"method": "r²SCAN+rVV10", "program": "dft", "energy_above_hull_meV_per_atom": 12, "magnetic_order": "none"}, "notes_on_the_results": {"notes": ["Holes, whose edge lies at A: 190 mₑ in the ab plane and 5800 along c, with a harmonic mean of 270. Their density-of-states mass, with all bands and valleys, is 64 mₑ. At the edge's own wavevector, the next band lies 0.05 eV lower. Among the states within 0.1 eV of the edge, that vertical distance falls to zero.", "The gap of these bands, 0.93 eV, is well under HSE06's, 3.26, so their edges may be other states than the real ones, or have other shapes.", "r²SCAN+rVV10 puts ytterbium's filled 4f states too high, so the holes here may be theirs where a real crystal's aren't."], "on_the_method": {"known_error": "We have no test on bands as narrow as its holes', whose masses depend strongly on the functional, and whose real carriers often hop as small polarons."}}, "run_times": {"this_property": ["r²SCAN+rVV10 single point with band energies, 5 runs (6 atoms, 144 k-points): from 14 s (bands at 1 k-point) to 29 s (bands at 84 k-points) on 4 vCPUs (Intel Xeon), summing to 99 s.", "r²SCAN+rVV10 single point with band energies, 2 runs (6 atoms, 144 k-points, bands at 320 k-points): 9 to 17 s each on 16 vCPUs (Intel Xeon).", "BoltzTraP2, band interpolation and Boltzmann transport (6 atoms, 9 bands, 174 irreducible k-points): 20 s on 4 vCPUs (AMD EPYC).", "Together these used 15 vCPU-minutes."]}}